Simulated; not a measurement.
{"formula": "La2BiInO7", "space_group": "Imma", "property": "refractive index and optical absorption", "method": {"name": "r²SCAN by independent particles, moved to HSE06's gap, without excitons, local fields, phonons or spin–orbit coupling", "program": "dft", "known_error": "In our tests on 54 crystals with direct gaps over 1.2 eV, it missed the refractive index measured below the gap by 3% on average, while Abbe numbers were about a quarter too high, and absorption near the edge was often only half the measured."}, "notes": ["If p, d or f levels of Bi form a band edge, spin–orbit coupling mixes them, which can brighten a weak or forbidden transition, though not one that parity forbids, and can shrink the spread between polarisations. r²SCAN misplaces the f levels of La, so the transitions from or to them are unreliable.", "The onsets share the error of HSE06's gap. In our tests on 31 oxides and halides of Zn, Cd, Ga, In, Ge, Sn or Sb, HSE06's gap was nearly always narrower than the measured one, by 0.55 eV on average.", "The remaining notes are on the crystal's structure and ground state.", "The gap of an oxide of Zn, Cd, In or tetravalent Sn in r²SCAN is often half the real one."], "structure": {"cell": {"a": 7.649, "b": 7.818, "c": 10.889}, "sites": [["La", "4a", 0, 0, 0], ["La", "4c", 0.25, 0.25, 0.25], ["Bi", "4b", 0, 0, 0.5], ["In", "4d", 0.25, 0.25, 0.75], ["O", "4e", 0, 0.25, 0.1264], ["O", "4e", 0, 0.25, 0.4209], ["O", "4e", 0, 0.25, 0.8427], ["O", "16j", 0.2043, 0.033, 0.6255]], "relaxed_in": "r²SCAN", "starting_structure": "a guess, made by putting other elements into another crystal's structure, and relaxing or resizing it with learned potentials"}, "values": {"refractive_index_at_long_wavelengths": 2.12, "electronic_permittivity": 4.5, "refractive_index_at_589_nm": 2.22, "refractive_index_at_589_nm_by_polarisation": {"along a": 2.27, "along b": 2.19, "along c": 2.2}, "birefringence_at_long_wavelengths": 0.068, "birefringence_at_589_nm": 0.079, "abbe_number": null, "onset_of_direct_absorption_at_1_per_μm_eV": 2.71, "onset_above_band_gap_eV": 0.55, "onset_of_direct_absorption_at_10_per_μm_eV": 3.33, "direct_absorption_at_589_nm_per_μm": 0, "efficiency_of_an_ideal_solar_cell_0.5_μm_thick_by_direct_absorption_percent": 7.0}, "ground_state": {"method": "r²SCAN", "program": "dft", "energy_above_hull_meV_per_atom": 0, "magnetic_order": "none"}, "notes_on_the_results": {"notes": ["Every transition is moved up by 0.80 eV, which makes the least direct gap 2.16 eV, as in HSE06. That is also its band gap.", "The transition across r²SCAN's least direct gap, at Γ, is forbidden or nearly so: its Kane energy 2|p|²/m is under 0.01 eV. The first transition at that point whose mean Kane energy is 1 eV or more lies 0.94 eV higher.", "Direct absorption that is under 1 per μm, but can still matter in a thick piece, begins at the least direct gap of 2.16 eV.", "Some polarisation reaches 1 per μm at 2.65 eV, and at 3.01 eV all of them do, a spread of 0.36 eV. By axis, it is first reached at 2.86 eV along a, 2.65 eV along b and 3.01 eV along c.", "Up to 9 eV, the mean ε₂, smoothed, has peaks of 2.5 at 4.2 eV and 5.9 at 7.8 eV.", "The mean index rises by 0.1103 from 656 to 486 nm, for an Abbe number of 11.1, which doesn't count, since the crystal absorbs at or near those wavelengths.", "Sunlight (AM1.5G) offers 11.3 mA/cm² above the band gap of 2.16 eV, of which a film 500 nm thick on a mirror, with no reflection at its front, absorbs 4.1. With only the radiative loss of a perfect absorber with that gap, a film's efficiency would be 7.0%."]}, "run_times": {"this_property": ["HSE06 single point with band energies (22 atoms, 48 k-points, bands at 3 k-points): 53 s on 16 vCPUs (AMD EPYC).", "r²SCAN single point with independent-particle optics, 2 runs (22 atoms, 72 k-points): 27 s (1 k-point for the optics, 77 empty bands) and 11 min (117 empty bands) on 4 vCPUs (AMD EPYC).", "Together these used 60 vCPU-minutes."]}}